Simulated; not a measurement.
{"material": "amorphous SiO₂/largely crystalline HfO₂ with an oxide layer of 50% La and 50% Lu, at 10.9×10¹⁴ cations/cm²", "family": "thinner and thicker dipole layers between amorphous silica and largely crystalline hafnia", "design": {"dopant": "La", "codopant": "Lu", "share": 50, "cations": 12}, "added_cations_1e14_per_cm2": {"La": 5.44, "Lu": 5.44}, "method": "Learned potentials made this structure. NEP89 quenched the two films, and PET-MAD relaxed them, and then, with every mass set to 25 u, melted the middle of the stack at 5000 K, held it at 3200 K for 4.5 ps, cooled it to 1400 K in 9 ps and then to 100 K, and relaxed it. r²SCAN at 500 eV (PAW, Γ point, dipole correction) then relaxed it for up to 12 steps, towards 0.12 eV/Å. Atoms tagged 0 stayed where the potentials put them, and those tagged 2 moved as one body. The undoped stacks' and crystalline oxides' values were calculated beforehand in the DFT code, with the same PAW files. A threshold shift is the vacuum step of a blank, which is the same stack with a layer of HfO₂, less this stack's. The blank's layer has as many cations as this one. What HSE06 adds to the blank is taken from a blank with eight. No cell was tested for whether bonds still join the silica to the hafnia.", "check_against_measurements": "At this dose the method failed its check. With La, Al and Y, mean shifts from the blank were 0.37 V off, where predicting no shift gives 0.29, though the three came out in the measured order. From the stack with no layer, which wasn't the check's zero, they were 0.20 V off. The measured values were interpolated or scaled from other doses, and the other elements and quantities are unchecked at this one. Measured with La alone, in other stacks: −55 mV for each 10¹⁴/cm² (Suarez-Segovia et al., IEEE Electron Device Letters), and −0.35 V from a cap of unknown dose (Sato et al., VLSI Symposium 2008). No measured shift was compared for Lu.", "limits": "There is no silicon channel, gate metal or fixed charge, and the layer was put at the interface by hand. The potentials have no explicit long-range electrostatics. PET-MAD's energies favour large dipoles more than r²SCAN's do, so it probably exaggerates differences between layers. The slab's free faces can set its gap. The melt's height is fixed by an assumed volume for each oxide, which the added thickness mostly repeats.", "note": "This is one small glass. Its step scatters from glass to glass by 0.6 to 1.2 V, depending on the layer, so only the mean of many is a prediction. A state's shares are as the DFT code divides it among the atoms, and another division would give other shares.", "zero_of_the_shifts": "The blank only adds HfO₂ to HfO₂, which should shift nothing, yet its vacuum step lies 0.41 ± 0.05 V from that of the stack with no layer, for an unknown cause. So the zero of these shifts is unsure by about that much, and those from the blank were mostly more negative than the measured ones.", "threshold_shift_of_all_cells_V": {"mean": -0.626, "standard_error": 0.07, "cells": 127, "mean_from_the_stack_with_no_layer": -0.213}, "r2SCAN": {"vacuum_step_hafnia_less_silica_eV": -0.943, "slab_gap_eV": 3.833, "highest_filled_state_shares": {"Si": 0.0, "O": 0.93, "Hf": 0.05, "La": 0.01, "Lu": 0.0}, "lowest_empty_state_shares": {"Si": 0.02, "O": 0.47, "Hf": 0.12, "La": 0.34, "Lu": 0.04}, "threshold_shift_V": -0.854, "largest_force_left_eV_per_angstrom": 0.082, "dopants": {"La": {"effective_coordination_number": 5.6, "oxygen_bond_angstrom": 2.435, "share_of_its_oxygens_on_Si": 0.21, "share_of_its_oxygens_on_Hf": 0.79}, "Lu": {"effective_coordination_number": 5.02, "oxygen_bond_angstrom": 2.182, "share_of_its_oxygens_on_Si": 0.6, "share_of_its_oxygens_on_Hf": 0.36}}, "Si_O_Si_bridges": 42, "oxygens_on_one_Si": 12, "O_O_bonds": 0}, "structure_from_the_learned_potentials": {"cell_angstrom": [10.5, 10.5, 31.0], "elements": "Si O Si O O O O Si Si Si O Si Si O O O O O Si O O O Si Si O O Si O O Si Si O Si O O O O O Si O O Si O O O O O Si Si O O O O Si Si O O O O O O Si Si O O O O Si O Si O O O Hf Hf O Hf Hf O Hf Hf O O O O O O O O O Hf Hf Hf O O O O O O O Hf Hf Hf Hf O O O O Hf O O O Hf O O Hf O O O O O Hf O O O O O Hf O O O O Hf O Hf Hf Hf Hf O O O O O Hf La O La O O La O O O O Lu O La La O Lu O O O O Lu Lu Lu O La O O O O Lu", "tags": "111110010000110110011101010101100001001110000101001011000001110010111011222111211211211111222111121211121212111112122212112122121112111112111221111111111111111111111111111111", "positions_angstrom": [[6.267, 6.976, 9.569], [9.761, 9.996, 12.986], [0.59, 3.743, 10.527], [2.851, 2.995, 14.463], [7.022, 0.484, 9.576], [4.228, 0.771, 6.064], [3.615, 0.023, 8.419], [0.159, 6.727, 10.214], [8.544, 1.323, 6.18], [1.654, 8.799, 6.685], [7.317, 7.693, 6.162], [6.32, 3.353, 6.217], [5.328, 6.223, 12.458], [7.109, 3.177, 10.236], [10.498, 6.438, 8.606], [6.372, 6.257, 11.113], [9.406, 7.455, 10.901], [3.289, 8.769, 6.516], [4.272, 9.977, 7.034], [6.627, 8.49, 9.881], [9.666, 2.953, 10.42], [6.392, 6.685, 13.623], [1.027, 1.058, 5.896], [5.783, 3.11, 9.254], [3.034, 5.487, 8.081], [4.596, 2.45, 10.1], [7.544, 6.204, 6.804], [1.604, 7.373, 10.718], [8.376, 9.32, 8.045], [3.284, 0.142, 11.293], [8.312, 3.006, 11.281], [3.107, 3.1, 7.191], [0.102, 6.146, 7.026], [7.594, 2.522, 5.632], [7.888, 10.376, 5.765], [8.332, 1.63, 12.23], [9.104, 5.886, 6.497], [1.35, 9.315, 8.226], [3.613, 1.637, 14.078], [9.418, 0.051, 10.313], [0.06, 5.253, 10.935], [2.081, 4.222, 7.726], [1.308, 1.248, 7.501], [0.946, 4.78, 6.718], [2.177, 1.953, 5.118], [1.518, 3.184, 11.664], [8.712, 1.345, 7.825], [6.343, 9.902, 10.578], [7.343, 9.203, 6.765], [6.665, 4.953, 6.224], [3.446, 1.293, 12.47], [1.139, 9.95, 5.638], [4.796, 10.199, 10.898], [4.035, 5.595, 9.3], [8.544, 0.18, 8.949], [5.803, 9.532, 7.156], [6.145, 2.661, 7.695], [0.892, 7.412, 6.376], [7.179, 6.339, 8.383], [8.216, 4.076, 12.523], [1.32, 3.715, 9.071], [8.794, 0.048, 11.866], [2.012, 0.276, 8.613], [4.918, 3.121, 5.38], [3.362, 5.281, 10.692], [10.025, 1.533, 5.536], [2.131, 0.62, 10.211], [2.485, 7.749, 12.032], [5.342, 4.667, 9.05], [3.613, 2.255, 5.89], [4.694, 7.074, 9.221], [7.309, 9.832, 11.903], [2.062, 9.62, 24.034], [9.068, 7.949, 25.164], [0.328, 5.512, 23.555], [2.392, 4.524, 19.668], [9.019, 2.62, 22.932], [9.331, 0.458, 16.472], [9.077, 4.523, 24.061], [3.637, 5.782, 18.491], [5.581, 7.916, 21.36], [7.318, 6.704, 25.292], [2.136, 7.153, 19.149], [7.294, 1.128, 22.827], [5.566, 1.557, 24.738], [0.17, 2.883, 18.969], [7.254, 9.011, 22.071], [0.659, 5.773, 21.543], [8.156, 4.246, 18.847], [5.763, 1.942, 20.96], [3.809, 0.221, 24.571], [7.31, 0.221, 24.582], [5.565, 7.957, 25.157], [0.703, 8.601, 21.39], [3.8, 3.505, 22.469], [8.552, 1.147, 18.229], [1.684, 0.805, 20.266], [3.82, 9.143, 25.874], [6.848, 3.822, 15.842], [9.068, 1.553, 24.754], [10.226, 1.03, 19.689], [2.04, 0.015, 16.891], [2.037, 10.11, 21.77], [3.828, 5.516, 23.554], [3.502, 8.736, 21.481], [2.067, 1.557, 24.736], [7.177, 6.233, 21.525], [2.057, 7.05, 23.357], [7.611, 2.898, 17.541], [3.464, 0.933, 22.679], [8.922, 1.841, 21.022], [5.661, 9.805, 20.221], [2.067, 2.649, 23.085], [5.578, 4.529, 24.051], [9.142, 8.948, 16.072], [0.307, 0.219, 24.581], [5.559, 7.049, 23.351], [3.818, 6.702, 25.294], [0.306, 10.222, 18.043], [0.314, 9.139, 25.882], [5.361, 4.633, 18.896], [7.232, 0.31, 20.978], [7.308, 9.142, 25.882], [0.46, 5.38, 17.726], [2.077, 4.527, 24.052], [0.318, 6.698, 25.301], [7.34, 3.653, 22.542], [7.333, 5.513, 23.554], [0.316, 3.468, 22.513], [7.371, 7.904, 19.788], [1.506, 8.596, 16.029], [5.567, 9.622, 24.022], [7.076, 5.886, 19.271], [9.038, 9.854, 20.367], [0.368, 4.768, 19.603], [8.87, 7.954, 21.23], [5.623, 2.652, 22.882], [2.064, 7.952, 25.162], [3.907, 6.153, 21.661], [9.503, 6.554, 19.752], [0.584, 0.891, 22.72], [9.071, 7.046, 23.356], [9.062, 9.616, 24.036], [2.188, 7.105, 21.182], [3.65, 8.198, 15.121], [4.225, 6.696, 16.704], [0.046, 7.69, 17.923], [3.242, 4.31, 17.109], [3.893, 9.741, 17.222], [4.704, 4.453, 15.415], [5.824, 1.867, 17.689], [2.56, 1.757, 17.615], [5.062, 7.054, 19.498], [5.217, 1.992, 14.364], [7.794, 2.643, 14.371], [5.93, 8.974, 15.628], [4.121, 2.557, 19.319], [5.811, 8.736, 18.143], [3.356, 0.314, 14.983], [0.072, 8.552, 14.272], [0.62, 0.883, 15.683], [1.769, 7.461, 13.452], [7.254, 6.766, 17.395], [9.182, 2.692, 16.103], [5.467, 0.567, 15.994], [3.555, 3.47, 11.652], [7.504, 7.56, 15.42], [7.562, 0.835, 15.483], [1.158, 3.304, 16.602], [4.804, 4.773, 12.944], [9.147, 7.006, 14.104], [4.082, 7.296, 12.332], [2.647, 9.374, 12.053], [8.42, 6.251, 12.304]]}, "structure_after_r2SCAN": {"cell_angstrom": [10.5, 10.5, 31.0], "elements": "Si O Si O O O O Si Si Si O Si Si O O O O O Si O O O Si Si O O Si O O Si Si O Si O O O O O Si O O Si O O O O O Si Si O O O O Si Si O O O O O O Si Si O O O O Si O Si O O O Hf Hf O Hf Hf O Hf Hf O O O O O O O O O Hf Hf Hf O O O O O O O Hf Hf Hf Hf O O O O Hf O O O Hf O O Hf O O O O O Hf O O O O O Hf O O O O Hf O Hf Hf Hf Hf O O O O O Hf La O La O O La O O O O Lu O La La O Lu O O O O Lu Lu Lu O La O O O O Lu", "tags": "111110010000110110011101010101100001001110000101001011000001110010111011222111211211211111222111121211121212111112122212112122121112111112111221111111111111111111111111111111", "positions_angstrom": [[6.274, 6.974, 9.546], [9.851, 9.974, 12.917], [0.582, 3.785, 10.51], [3.096, 2.949, 14.239], [7.037, 0.473, 9.582], [4.228, 0.771, 6.064], [3.615, 0.023, 8.419], [0.27, 6.794, 10.166], [8.544, 1.323, 6.18], [1.654, 8.799, 6.685], [7.317, 7.693, 6.162], [6.32, 3.353, 6.217], [5.497, 6.17, 12.354], [7.107, 3.153, 10.176], [10.498, 6.438, 8.606], [6.487, 6.162, 11.0], [9.598, 7.591, 10.9], [3.289, 8.769, 6.516], [4.272, 9.977, 7.034], [6.673, 8.466, 9.88], [9.673, 3.008, 10.287], [6.592, 6.608, 13.474], [1.027, 1.058, 5.896], [5.755, 3.115, 9.242], [3.034, 5.487, 8.081], [4.571, 2.485, 10.106], [7.544, 6.204, 6.804], [1.78, 7.355, 10.498], [8.376, 9.32, 8.045], [3.306, 0.066, 11.226], [8.336, 2.968, 11.17], [3.107, 3.1, 7.191], [0.102, 6.146, 7.026], [7.594, 2.522, 5.632], [7.888, 10.376, 5.765], [8.416, 1.589, 12.095], [9.104, 5.886, 6.497], [1.35, 9.315, 8.226], [3.842, 1.566, 13.901], [9.469, 0.029, 10.262], [0.065, 5.317, 10.905], [2.081, 4.222, 7.726], [1.308, 1.248, 7.501], [0.946, 4.78, 6.718], [2.177, 1.953, 5.118], [1.446, 3.241, 11.706], [8.712, 1.345, 7.825], [6.38, 9.874, 10.576], [7.343, 9.203, 6.765], [6.665, 4.953, 6.224], [3.481, 1.25, 12.335], [1.139, 9.95, 5.638], [4.827, 10.138, 10.85], [4.037, 5.593, 9.295], [8.544, 0.18, 8.949], [5.803, 9.532, 7.156], [6.145, 2.661, 7.695], [0.892, 7.412, 6.376], [7.179, 6.339, 8.383], [8.285, 4.02, 12.416], [1.361, 3.726, 9.089], [8.859, -0.005, 11.812], [2.012, 0.276, 8.613], [4.918, 3.121, 5.38], [3.378, 5.282, 10.698], [10.025, 1.533, 5.536], [2.117, 0.585, 10.207], [2.678, 7.615, 11.838], [5.331, 4.669, 9.006], [3.613, 2.255, 5.89], [4.697, 7.076, 9.23], [7.358, 9.811, 11.891], [2.182, 9.224, 23.584], [9.188, 7.553, 24.714], [0.449, 5.116, 23.106], [2.327, 4.701, 19.412], [9.139, 2.261, 22.518], [9.561, 0.307, 16.138], [9.198, 4.127, 23.612], [3.781, 5.615, 18.199], [5.742, 7.652, 21.01], [7.439, 6.308, 24.842], [2.408, 7.157, 18.692], [7.428, 0.79, 22.398], [5.686, 1.161, 24.289], [0.391, 2.612, 18.589], [7.443, 8.723, 21.708], [0.555, 5.49, 21.123], [8.494, 4.034, 18.667], [5.949, 1.632, 20.521], [3.929, -0.175, 24.121], [7.43, -0.175, 24.133], [5.686, 7.561, 24.708], [0.82, 8.21, 20.942], [3.921, 3.085, 21.986], [8.73, 0.891, 17.91], [1.9, 0.479, 19.896], [3.941, 8.747, 25.424], [7.099, 3.668, 15.714], [9.189, 1.157, 24.304], [10.439, 0.77, 19.358], [2.263, -0.129, 16.584], [2.205, 9.672, 21.336], [3.949, 5.12, 23.104], [3.632, 8.29, 21.086], [2.188, 1.161, 24.286], [7.347, 5.888, 21.107], [2.177, 6.654, 22.908], [7.832, 2.69, 17.361], [3.61, 0.514, 22.242], [9.043, 1.555, 20.598], [5.766, 9.528, 19.906], [2.194, 2.24, 22.625], [5.699, 4.133, 23.601], [9.395, 8.789, 15.771], [0.428, -0.177, 24.132], [5.679, 6.653, 22.902], [3.938, 6.306, 24.845], [0.511, 10.067, 17.682], [0.434, 8.743, 25.433], [5.624, 4.374, 18.432], [7.422, -0.018, 20.554], [7.428, 8.746, 25.433], [0.544, 5.179, 17.338], [2.198, 4.131, 23.603], [0.439, 6.302, 24.851], [7.462, 3.288, 22.101], [7.454, 5.117, 23.104], [0.452, 3.083, 22.067], [7.48, 7.684, 19.484], [1.736, 8.475, 15.671], [5.688, 9.226, 23.572], [7.271, 5.683, 18.94], [9.248, 9.561, 19.971], [0.206, 4.532, 19.172], [9.08, 7.671, 20.873], [5.755, 2.272, 22.457], [2.185, 7.556, 24.713], [3.996, 5.711, 21.226], [9.579, 6.389, 19.275], [0.703, 0.481, 22.261], [9.192, 6.65, 22.906], [9.182, 9.22, 23.587], [2.274, 6.609, 20.707], [3.886, 8.07, 14.822], [4.382, 6.53, 16.416], [0.316, 7.559, 17.596], [3.408, 4.109, 16.918], [4.1, 9.575, 16.893], [4.985, 4.347, 15.333], [6.065, 1.622, 17.424], [2.815, 1.596, 17.29], [5.261, 6.728, 19.193], [5.447, 1.899, 14.123], [7.989, 2.537, 14.196], [6.162, 8.818, 15.366], [4.348, 2.328, 18.968], [5.889, 8.463, 17.834], [3.596, 0.215, 14.743], [0.293, 8.4, 13.975], [0.866, 0.766, 15.375], [1.956, 7.174, 13.2], [7.416, 6.556, 17.063], [9.389, 2.512, 15.885], [5.724, 0.394, 15.703], [3.513, 3.47, 11.714], [7.755, 7.428, 15.189], [7.788, 0.659, 15.154], [1.351, 3.141, 16.239], [4.892, 4.775, 12.874], [9.396, 6.828, 13.885], [4.314, 7.308, 12.163], [2.71, 9.264, 11.986], [8.606, 6.163, 12.12]]}, "run_times": ["melt and quench of 2 cells with the learned potential PET-MAD, 64 runs (174 atoms): 2,757 to 5,370 s each on 4 vCPUs (AMD EPYC, Intel Xeon).", "r²SCAN relaxation, 128 runs (174 atoms): 119 to 1,285 s each on 16 vCPUs (AMD EPYC, Intel Xeon).", "HSE06 single point, 3 runs (174 atoms): 583 to 1,109 s each on 16 vCPUs (AMD EPYC, Intel Xeon)."]}